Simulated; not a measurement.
{"material": "amorphous HfSiO₄ on Si₃Ge", "family": "amorphous insulators on silicon, germanium and other cubic channels", "design": {"channel": "Si3Ge", "host": "Si", "guest": "Hf", "share": 0.5, "nitrogen": 0}, "what": "one cell of amorphous HfSiO₄", "formula": "Hf18O72Si18", "method": "Quenched from the melt with the learned potential PET-MAD, which also gave the vibrations, and relaxed with its cell in r²SCAN (our DFT code). The gap with vibrations is from one snapshot, so its difference from the gap at rest is noisy. A gap is at Γ. It passes over one filled level for every 20 anions, and up to as many empty ones that are spread over fewer than ten atoms. The optical permittivity is from r²SCAN in VASP.", "check_against_measurements": {"summary": "This method failed its check, against internal photoemission from one group on 12 channels and photoemission from seven groups on silicon. Between channels, a change in the insulator's conduction edge over the channel's valence edge was 0.68 eV off (root mean square), where 0.5 was allowed and predicting no change gives 0.70. A change of insulator was 0.69 eV off for electrons, against 0.64, and 0.87 for holes, against 0.92. Without silica, both were about twice as far off as predicting no change. Against internal photoemission, the conduction edges of insulators other than silica lay 0.5 eV too low on silicon, on average, and 0.5 eV too high on germanium. Barriers for holes were 0.7 eV too high on average, and Al₂O₃'s and HfO₂'s on silicon 0.9 to 2.3 eV too high. Nine of the alloy channels weren't compared, SiGe among them. The channel's gap, which the barrier for electrons subtracts, is unchecked, as are the density, the permittivity and the bonds.", "properties": {}}, "caveats": ["By our own rule, a cell is partly crystallised if its cations' strongest Bragg peak is over half a perfect crystal's. Glassy ones have 0.15 to 0.4 of it, and some lie between.", "The hybrid's gaps of these glasses can miss those of real films by about 2 eV either way. Silica's is 9.9 eV against a measured 8.9 (Afanas'ev and Stesmans, 2000)."], "quench_ps": 13.8, "partly_crystallised": false, "density_g_cm3": 5.183, "optical_permittivity_zz": 2.958, "gap_ev": {"r2scan": 5.053, "hse06": 6.194, "dielectric_dependent_pbe0": 7.832, "dielectric_dependent_pbe0_with_vibrations": 7.375}, "cations": {"Hf": {"anions_around": 6.0, "median_bond_angstrom": 2.088}, "Si": {"anions_around": 4.0, "median_bond_angstrom": 1.626}}, "largest_force_left_ev_angstrom": 0.03, "structure_from_learned_potential": {"lattice_angstrom": [[11.554, 0.0, 0.0], [0.0, 11.554, 0.0], [0.0, 0.0, 11.554]], "sites_fractional": [["O", 0.9206, 0.5626, 0.9309], ["Hf", 0.7049, 0.9215, 0.5319], ["O", 0.3959, 0.328, 0.7177], ["O", 0.0589, 0.6427, 0.7699], ["Si", 0.5699, 0.296, 0.3676], ["Hf", 0.1329, 0.122, 0.015], ["O", 0.0311, 0.4807, 0.6139], ["O", 0.5866, 0.4111, 0.4463], ["Hf", 0.4958, 0.3344, 0.0744], ["O", 0.2969, 0.6906, 0.0937], ["O", 0.0067, 0.9252, 0.4914], ["O", 0.2517, 0.8282, 0.7125], ["Si", 0.789, 0.5476, 0.8813], ["O", 0.6797, 0.4081, 0.1404], ["O", 0.5228, 0.3632, 0.909], ["O", 0.9923, 0.1346, 0.4069], ["Hf", 0.1648, 0.8716, 0.5671], ["Hf", 0.2255, 0.8638, 0.0916], ["O", 0.3125, 0.8764, 0.9279], ["O", 0.3003, 0.6536, 0.8679], ["O", 0.6317, 0.6387, 0.2046], ["O", 0.6873, 0.9605, 0.7355], ["O", 0.9619, 0.2525, 0.6265], ["O", 0.4089, 0.0681, 0.7763], ["O", 0.768, 0.7902, 0.6302], ["Hf", 0.2622, 0.1616, 0.7043], ["Si", 0.0075, 0.665, 0.8951], ["O", 0.5021, 0.752, 0.3573], ["O", 0.9347, 0.7834, 0.9065], ["O", 0.786, 0.4253, 0.8173], ["O", 0.1583, 0.3998, 0.2322], ["O", 0.2379, 0.5525, 0.6567], ["O", 0.4954, 0.5219, 0.0893], ["Si", 0.4601, 0.7426, 0.4866], ["Si", 0.5249, 0.3608, 0.7705], ["Si", 0.907, 0.0706, 0.8495], ["O", 0.817, 0.165, 0.8046], ["O", 0.1996, 0.4921, 0.0052], ["O", 0.3373, 0.8205, 0.483], ["O", 0.8817, 0.9826, 0.2181], ["Si", 0.106, 0.597, 0.6453], ["O", 0.4528, 0.6199, 0.5525], ["Hf", 0.801, 0.8429, 0.798], ["O", 0.4227, 0.0069, 0.3767], ["O", 0.5369, 0.4951, 0.7132], ["O", 0.3304, 0.8445, 0.2394], ["O", 0.3564, 0.5743, 0.2894], ["O", 0.5061, 0.7945, 0.0694], ["Si", 0.6345, 0.5443, 0.1058], ["Hf", 0.9411, 0.8799, 0.0649], ["O", 0.0901, 0.1181, 0.2081], ["Si", 0.3279, 0.9066, 0.3624], ["Si", 0.4561, 0.0849, 0.49], ["Hf", 0.3728, 0.4691, 0.61], ["O", 0.4854, 0.1697, 0.0487], ["O", 0.7788, 0.4691, 0.3398], ["Si", 0.1911, 0.3835, 0.092], ["Si", 0.2364, 0.6246, 0.9885], ["O", 0.092, 0.9493, 0.0031], ["Hf", 0.5229, 0.9455, 0.743], ["O", 0.1107, 0.6935, 0.9879], ["O", 0.1774, 0.3007, 0.6462], ["Si", 0.6072, 0.8753, 0.02], ["Si", 0.7671, 0.3643, 0.2473], ["O", 0.3439, 0.1229, 0.5585], ["O", 0.023, 0.1358, 0.8855], ["O", 0.2806, 0.031, 0.0893], ["Si", 0.766, 0.8925, 0.228], ["Hf", 0.7882, 0.2994, 0.7058], ["O", 0.1017, 0.7101, 0.5625], ["O", 0.4775, 0.3287, 0.266], ["Hf", 0.0345, 0.265, 0.2915], ["O", 0.6667, 0.9357, 0.1354], ["O", 0.8565, 0.9866, 0.9513], ["O", 0.7863, 0.3771, 0.5505], ["Si", 0.7184, 0.4625, 0.4676], ["Hf", 0.6264, 0.6509, 0.6565], ["O", 0.6903, 0.2612, 0.3045], ["Hf", 0.0332, 0.9852, 0.3179], ["Hf", 0.3935, 0.0609, 0.959], ["Hf", 0.3253, 0.4174, 0.3021], ["O", 0.1422, 0.0418, 0.6441], ["O", 0.7023, 0.5875, 0.5256], ["O", 0.2556, 0.158, 0.8936], ["O", 0.5425, 0.9681, 0.9295], ["Hf", 0.459, 0.6888, 0.1994], ["O", 0.7517, 0.6469, 0.7863], ["O", 0.3254, 0.3463, 0.1132], ["Si", 0.3293, 0.7846, 0.8203], ["O", 0.3337, 0.3925, 0.4663], ["O", 0.559, 0.7996, 0.5732], ["O", 0.6192, 0.277, 0.7138], ["O", 0.0786, 0.8599, 0.1958], ["Hf", 0.9645, 0.0746, 0.58], ["O", 0.9246, 0.9774, 0.7402], ["O", 0.1003, 0.2901, 0.053], ["O", 0.7024, 0.5652, 0.9876], ["O", 0.8312, 0.7858, 0.1616], ["O", 0.7999, 0.0591, 0.5459], ["O", 0.8921, 0.317, 0.2144], ["O", 0.6962, 0.8148, 0.9315], ["Si", 0.0616, 0.3458, 0.5795], ["O", 0.465, 0.7842, 0.7776], ["O", 0.5443, 0.0106, 0.5704], ["O", 0.7271, 0.8897, 0.3624], ["O", 0.1985, 0.9495, 0.3966], ["O", 0.0735, 0.3428, 0.4401], ["O", 0.5291, 0.1915, 0.4441]]}, "structure_after_r2scan": {"lattice_angstrom": [[11.872, -0.118, -0.115], [-0.118, 11.679, 0.113], [-0.115, 0.113, 11.256]], "sites_fractional": [["O", 0.9243, 0.5609, 0.9319], ["Hf", 0.7005, 0.9271, 0.5349], ["O", 0.4049, 0.335, 0.7186], ["O", 0.0613, 0.6415, 0.769], ["Si", 0.577, 0.295, 0.3673], ["Hf", 0.1303, 0.1186, 0.0157], ["O", 0.0362, 0.4773, 0.6172], ["O", 0.6002, 0.4089, 0.4435], ["Hf", 0.4975, 0.3353, 0.0704], ["O", 0.2952, 0.6924, 0.0983], ["O", 0.0039, 0.9259, 0.4932], ["O", 0.2322, 0.8333, 0.7202], ["Si", 0.7932, 0.5461, 0.8852], ["O", 0.679, 0.4057, 0.1393], ["O", 0.5412, 0.3628, 0.9061], ["O", 0.9936, 0.134, 0.4056], ["Hf", 0.156, 0.8705, 0.5672], ["Hf", 0.2193, 0.8623, 0.0967], ["O", 0.3086, 0.8798, 0.935], ["O", 0.2956, 0.6616, 0.869], ["O", 0.6286, 0.6309, 0.2111], ["O", 0.6862, 0.9578, 0.7308], ["O", 0.9613, 0.2511, 0.6313], ["O", 0.4057, 0.0681, 0.7757], ["O", 0.7684, 0.7931, 0.6278], ["Hf", 0.2586, 0.1572, 0.6998], ["Si", 0.0078, 0.6644, 0.8938], ["O", 0.4967, 0.7552, 0.3532], ["O", 0.9329, 0.7781, 0.905], ["O", 0.7857, 0.4222, 0.8272], ["O", 0.1677, 0.3876, 0.2312], ["O", 0.2386, 0.5538, 0.6562], ["O", 0.5023, 0.5208, 0.0788], ["Si", 0.46, 0.7471, 0.4872], ["Si", 0.535, 0.364, 0.764], ["Si", 0.8985, 0.0679, 0.8534], ["O", 0.8094, 0.1607, 0.8094], ["O", 0.1975, 0.4968, 0.0062], ["O", 0.3426, 0.8255, 0.4888], ["O", 0.8839, 0.9774, 0.2184], ["Si", 0.1094, 0.5948, 0.644], ["O", 0.454, 0.6224, 0.5506], ["Hf", 0.7964, 0.8423, 0.8002], ["O", 0.4146, 0.0146, 0.3724], ["O", 0.5477, 0.4979, 0.7072], ["O", 0.321, 0.8472, 0.2439], ["O", 0.3649, 0.5628, 0.2839], ["O", 0.506, 0.7949, 0.071], ["Si", 0.637, 0.5422, 0.1067], ["Hf", 0.9423, 0.8711, 0.0681], ["O", 0.088, 0.1193, 0.2063], ["Si", 0.3236, 0.911, 0.3665], ["Si", 0.4536, 0.0882, 0.4887], ["Hf", 0.3736, 0.4763, 0.6143], ["O", 0.4732, 0.1735, 0.0471], ["O", 0.7883, 0.4643, 0.3351], ["Si", 0.1981, 0.3814, 0.0869], ["Si", 0.2331, 0.6287, 0.9911], ["O", 0.0873, 0.9464, 0.0039], ["Hf", 0.5233, 0.954, 0.75], ["O", 0.1098, 0.695, 0.9903], ["O", 0.1754, 0.2972, 0.6493], ["Si", 0.6044, 0.8765, 0.0204], ["Si", 0.7704, 0.3594, 0.2442], ["O", 0.3444, 0.1278, 0.5542], ["O", 0.0097, 0.1345, 0.8959], ["O", 0.2734, 0.0292, 0.0936], ["Si", 0.7674, 0.8907, 0.2286], ["Hf", 0.7898, 0.3006, 0.7117], ["O", 0.1034, 0.7066, 0.5557], ["O", 0.4828, 0.3278, 0.2653], ["Hf", 0.0341, 0.265, 0.2892], ["O", 0.6703, 0.935, 0.1339], ["O", 0.8519, 0.9748, 0.9525], ["O", 0.7955, 0.3872, 0.5571], ["Si", 0.7278, 0.464, 0.4638], ["Hf", 0.6378, 0.6492, 0.6457], ["O", 0.6932, 0.2583, 0.3055], ["Hf", 0.0327, 0.9854, 0.3182], ["Hf", 0.3856, 0.0585, 0.9616], ["Hf", 0.3328, 0.4086, 0.3017], ["O", 0.1391, 0.0435, 0.6425], ["O", 0.7092, 0.5906, 0.5123], ["O", 0.2493, 0.1482, 0.8893], ["O", 0.539, 0.9744, 0.9356], ["Hf", 0.4631, 0.6819, 0.1975], ["O", 0.7565, 0.6438, 0.7851], ["O", 0.3307, 0.3524, 0.1048], ["Si", 0.32, 0.7939, 0.8224], ["O", 0.3389, 0.3932, 0.4717], ["O", 0.5644, 0.7969, 0.5712], ["O", 0.6245, 0.2819, 0.7054], ["O", 0.074, 0.8569, 0.2022], ["Hf", 0.962, 0.0761, 0.5806], ["O", 0.919, 0.9798, 0.7414], ["O", 0.1117, 0.2888, 0.0403], ["O", 0.7148, 0.5708, 0.9957], ["O", 0.8265, 0.7839, 0.164], ["O", 0.8019, 0.0602, 0.5419], ["O", 0.8913, 0.3125, 0.211], ["O", 0.683, 0.815, 0.9256], ["Si", 0.0609, 0.3437, 0.584], ["O", 0.4467, 0.8031, 0.7713], ["O", 0.5378, 0.0089, 0.5693], ["O", 0.7266, 0.8901, 0.3641], ["O", 0.1967, 0.9494, 0.4004], ["O", 0.0685, 0.342, 0.4404], ["O", 0.532, 0.1925, 0.4466]]}, "run_times": ["r²SCAN and HSE06 on the channel's crystal in our DFT code (8 atoms): 120 s on 16 vCPUs (Intel Xeon).", "melt, quench and vibrations of the glass with PET-MAD, 6 runs (108 atoms): 848 to 2,033 s each on 4 vCPUs (AMD EPYC, Intel Xeon).", "r²SCAN relaxation of the glass in our DFT code, 6 runs (108 atoms): 125 to 521 s each on 16 vCPUs (AMD EPYC, Intel Xeon).", "levels of the glass in our DFT code, once with HSE06 and twice with dielectric-dependent PBE0, 6 runs (108 atoms): 339 to 556 s each on 16 vCPUs (AMD EPYC).", "melt and quench of the insulator on the channel with PET-MAD, 10 runs (224 atoms): 1,033 to 1,814 s each on 16 vCPUs (AMD EPYC).", "r²SCAN relaxation of the stack in our DFT code, 10 runs (224 atoms): 149 to 433 s each on 16 vCPUs (AMD EPYC, Intel Xeon)."]}